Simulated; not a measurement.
{"formula": "EuPdPt", "space_group": "Imma", "property": "Mössbauer parameters", "of": {"nucleus": "151Eu"}, "method": {"name": "r²SCAN", "program": "dft", "known_error": "In our tests its isomer shifts missed 26 measured ones by 1.3 mm/s on average, of a range of 14."}, "notes": ["The parameters are for atoms at rest. Velocities are for the γ ray of 21.54 keV. The coupling is eQVzz, for the ground level's tabulated quadrupole moment Q of +903 mb (Stone, IAEA, INDC(NDS)-0833, 2021).", "The isomer shift is against EuF₃, from the density at the nucleus by a straight line that is fitted to the measured shifts of 26 sites. It spreads the shifts of Eu(II) about half as widely again as they are measured. For Eu(III) it has held only in oxides and a fluoride. Beside Cl and Br, r²SCAN left that ion partly divalent, and its shift 4 mm/s too low. We haven't compared this nucleus's calculated couplings with measured ones.", "Spin–orbit coupling is left out, which can move the gradients at and beside Eu and Pt. In our tests it moved some heavy elements' by next to nothing, and Bi's in Bi₂Se₃ by over half.", "The gradients are those of the magnetic state, whose order, uneven filling of the orbitals or slight distortion can give a site a gradient or an asymmetry that the structure's symmetry forbids.", "In a metal, Eu that is really trivalent or of intermediate valence can come out too nearly divalent, with a shift that is several mm/s too low.", "The remaining notes are on the crystal's structure and ground state.", "r²SCAN puts Eu's filled 4f levels too high, which narrows the gap of a compound of divalent Eu or closes it, and its volume can be 5% too small.", "r²SCAN can choose the wrong magnetic order in a metal."], "caution": "The crystal's structure or ground state is in some doubt; see the notes after the results.", "structure": {"cell": {"a": 5.482, "b": 5.468, "c": 7.763}, "sites": [["Eu", "4e", 0, 0.25, 0.6267], ["Pd", "4c", 0.25, 0.25, 0.25], ["Pt", "4a", 0, 0, 0]], "relaxed_in": "r²SCAN", "starting_structure": "a guess, made by putting other elements into another crystal's structure, and relaxing or resizing it with learned potentials"}, "values": {"sites": {"Eu": {"isomer_shift_mm_per_s": -6.4, "quadrupole_coupling_mm_per_s": 1.31, "Vzz_1e21_V_per_m2": 1.04, "asymmetry": 0.77, "Vzz_axis": "along b"}}}, "ground_state": {"method": "r²SCAN", "program": "dft", "energy_above_hull_meV_per_atom": 0, "magnetic_order": "ferromagnetic"}, "notes_on_the_results": {"notes": ["No hyperfine field is given, since in our tests at Eu and Gd its contact part was 3 to 8 times the whole measured field.", "The remaining notes are on the crystal's structure and ground state.", "Spin–orbit coupling takes the ground state's density of states at the Fermi level from 0.85 to 1.20 per eV per atom. So large a change may come from a sharp peak, and is then unreliable."]}, "run_times": {"this_property": ["r²SCAN single point with electric field gradients, 2 runs (6 atoms, spin-polarised): 60 s (1,536 k-points) and 2.1 min (15×15×15 k-mesh) on 16 vCPUs (Intel Xeon)."]}}